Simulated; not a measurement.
{"formula": "Rb3Ca2PbBr9", "space_group": "P-3m1", "property": "effective masses", "method": {"name": "r²SCAN+rVV10 without spin–orbit coupling or phonons, as the bare bands' conductivity masses, averaged over each edge's carriers at 300 K", "program": "The DFT code and BoltzTraP2 26.3.1"}, "notes": ["A carrier's mass is the harmonic mean over directions.", "The distance to the next band is the least at one k-point, among the states within 0.1 eV of the edge.", "Spin–orbit coupling on its heavy atoms can change the masses markedly.", "The remaining notes are on the crystal's structure and ground state.", "Without spin–orbit coupling, the gap in r²SCAN+rVV10 of a halide of Tl or Pb is typically about 10% too narrow.", "With spin–orbit coupling a gap in r²SCAN+rVV10 is usually too narrow, so it needn't be nearer the real one than the gap without."], "caution": "Some of these results are doubtful; see the notes after them.", "values": {"electron_mass_mₑ": 0.74, "electron_masses_by_direction_mₑ": {"in the ab plane": 0.51, "along c": 7.7}, "electron_density_of_states_mass_mₑ": 0.98, "effective_density_of_conduction_states_at_300_K_per_cm3": 2.4e+19, "conduction_bottom_at": "A", "distance_to_the_next_conduction_band_eV": 0.09, "hole_mass_mₑ": 5.3, "hole_masses_by_direction_mₑ": {"in the ab plane": 4.0, "along c": 14}, "hole_density_of_states_mass_mₑ": 8.1, "effective_density_of_valence_states_at_300_K_per_cm3": 5.8e+20, "valence_top_at": "K", "distance_to_the_next_valence_band_eV": 0.24}, "structure": {"cell": {"a": 8.078, "c": 9.913}, "sites": [["Rb", "1a", 0, 0, 0], ["Rb", "2d", "1/3", "2/3", 0.3334], ["Ca", "2d", "1/3", "2/3", 0.8405], ["Pb", "1b", 0, 0, 0.5], ["Br", "3e", 0.5, 0, 0], ["Br", "6i", 0.1704, 0.8296, 0.6731]], "relaxed_in": "r²SCAN+rVV10", "starting_structure": "a calculated one from the Alexandria database"}, "ground_state": {"method": "r²SCAN+rVV10", "program": "dft", "energy_above_hull_meV_per_atom": 63, "magnetic_order": "none"}, "notes_on_the_results": {"on_the_method": {"known_error": "We have no test on bands as narrow as its holes', whose masses depend strongly on the functional, and whose real carriers often hop as small polarons."}}, "run_times": {"this_property": ["r²SCAN+rVV10 single point with band energies, 5 runs (15 atoms, 18 k-points): from 10 s (bands at 19 k-points) to 44 s (bands at 320 k-points) on 16 vCPUs, summing to 1.9 min.", "BoltzTraP2, band interpolation and Boltzmann transport (15 atoms, 8 bands, 189 irreducible k-points): 5 s on 4 vCPUs (Intel Xeon).", "Together these used 30 vCPU-minutes."]}}